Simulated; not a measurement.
{"material": "amorphous SiO₂/largely crystalline HfO₂ with an oxide layer of 75% Mg and 25% V", "family": "dipole layers between amorphous silica and largely crystalline hafnia", "design": {"dopant": "V", "codopant": "Mg", "share": 75}, "added_cations_1e14_per_cm2": {"Mg": 5.44, "V": 1.81}, "method": "Learned potentials made this structure. NEP89 quenched the two films, and PET-MAD relaxed them, and then, with every mass set to 25 u, melted the middle of the stack at 5000 K, held it at 3200 K for 4.5 ps, cooled it to 1400 K in 9 ps and then to 100 K, and relaxed it. r²SCAN at 500 eV (PAW, Γ point, dipole correction) then relaxed it for up to 12 steps, towards 0.12 eV/Å. Atoms tagged 0 stayed where the potentials put them, and those tagged 2 moved as one body. The undoped stacks' and crystalline oxides' values were calculated beforehand in the DFT code, with the same PAW files. A threshold shift is the vacuum step of a blank, which is the same stack with a layer of HfO₂, less this stack's.", "check_against_measurements": "This method missed its check: for six elements, differences between mean shifts were 0.32 V off, where 0.25 was allowed and predicting no change gives 0.44. That supports a large change's direction, and not its size. The other quantities are unchecked. No measured shift was compared for V.", "limits": "There is no silicon channel, gate metal or fixed charge, and the layer was put at the interface by hand. The potentials have no explicit long-range electrostatics. PET-MAD's energies favour large dipoles more than r²SCAN's do, so it probably exaggerates differences between layers. The slab's free faces can set its gap. The melt's height is fixed by an assumed volume for each oxide, which the added thickness mostly repeats.", "note": "This is one small glass. Its step scatters from glass to glass by 0.6 to 1.2 V, depending on the layer, so only the mean of many is a prediction. A state's shares are as the DFT code divides it among the atoms, and another division would give other shares.", "zero_of_the_shifts": "The blank only adds HfO₂ to HfO₂, which should shift nothing, yet its vacuum step lies 0.26 ± 0.05 V from that of the stack with no layer, for an unknown cause. So the zero of these shifts is unsure by about that much, and those from the blank were mostly more negative than the measured ones.", "threshold_shift_of_all_cells_V": {"mean": -0.298, "standard_error": 0.081, "cells": 127, "mean_from_the_stack_with_no_layer": -0.029}, "r2SCAN": {"vacuum_step_hafnia_less_silica_eV": -0.675, "slab_gap_eV": 2.769, "highest_filled_state_shares": {"Si": 0.0, "O": 0.95, "Hf": 0.05, "Mg": 0.0, "V": 0.0}, "lowest_empty_state_shares": {"Si": 0.0, "O": 0.27, "Hf": 0.01, "Mg": 0.0, "V": 0.71}, "threshold_shift_V": -1.177, "largest_force_left_eV_per_angstrom": 0.102, "dopants": {"Mg": {"effective_coordination_number": 3.97, "oxygen_bond_angstrom": 1.995, "share_of_its_oxygens_on_Si": 0.5, "share_of_its_oxygens_on_Hf": 0.5}, "V": {"effective_coordination_number": 3.74, "oxygen_bond_angstrom": 1.704, "share_of_its_oxygens_on_Si": 0.14, "share_of_its_oxygens_on_Hf": 0.43}}, "Si_O_Si_bridges": 42, "oxygens_on_one_Si": 12, "O_O_bonds": 0}, "structure_from_the_learned_potentials": {"cell_angstrom": [10.5, 10.5, 28.0], "elements": "Si Si Si O O O O O Si O O O O O O O O O Si O Si O O O Si O O O O O Si O Si O O Si Si O Si Si Si O O O Si O O O Si O O Si O Si Si O O O O O O O O Si O O O Si Si O Si Si Hf O O Hf Hf O Hf O O O O O O Hf O Hf O Hf Hf O O Hf Hf O O O O Hf O O Hf O O O O Hf Hf Hf O Hf O O O O O Hf O O O O O Hf O Hf Hf O Hf O O O Hf O Hf O O O O O Hf O O O O Mg O Mg O Mg O O V Mg O Mg V O O O O O Mg", "tags": "1010001100100101101101001010101101011000111101100110110100011001010110001221222122211212222212121222111211211122111121211121212211112222212111211111111111111111111", "positions_angstrom": [[5.897, 9.04, 10.669], [5.356, 6.507, 5.712], [7.757, 2.502, 9.724], [4.18, 5.397, 5.551], [1.628, 4.806, 5.48], [1.114, 8.47, 7.646], [4.792, 2.186, 10.225], [4.877, 3.195, 12.606], [8.049, 5.33, 5.924], [6.78, 2.412, 8.377], [9.239, 5.077, 12.079], [6.089, 2.103, 5.86], [2.906, 4.525, 7.776], [2.996, 0.325, 9.852], [0.042, 10.028, 5.848], [7.289, 3.613, 10.802], [5.604, 7.779, 9.632], [6.75, 5.894, 5.119], [2.33, 4.521, 9.282], [5.549, 10.29, 9.708], [1.043, 8.726, 6.054], [7.423, 9.271, 11.197], [2.514, 9.02, 5.495], [9.442, 9.755, 8.18], [0.239, 2.129, 9.2], [4.476, 9.098, 7.398], [3.093, 7.327, 11.12], [7.927, 3.803, 6.433], [1.8, 10.14, 12.217], [8.487, 1.21, 6.629], [7.963, 5.088, 11.04], [0.514, 1.059, 10.408], [0.017, 8.71, 8.804], [2.609, 2.14, 11.69], [3.513, 2.834, 5.839], [1.986, 0.756, 11.076], [5.499, 1.933, 13.462], [0.571, 7.324, 5.394], [4.574, 1.642, 6.212], [4.758, 7.742, 8.232], [4.441, 0.888, 9.34], [9.271, 2.772, 9.195], [5.057, 8.701, 11.964], [6.26, 0.858, 12.483], [0.358, 5.767, 5.833], [1.357, 3.255, 9.383], [1.184, 8.557, 9.963], [5.62, 6.753, 7.295], [9.351, 6.058, 8.359], [1.495, 5.851, 9.678], [8.64, 5.273, 9.568], [4.083, 9.208, 5.818], [3.487, 4.387, 10.5], [3.923, 3.008, 11.298], [9.804, 0.37, 7.052], [9.586, 7.46, 9.098], [4.896, 7.964, 5.093], [0.142, 5.61, 7.454], [4.504, 1.344, 7.816], [6.685, 2.293, 14.546], [5.867, 7.215, 15.524], [0.369, 1.413, 7.756], [4.37, 0.25, 5.394], [4.395, 7.09, 14.854], [9.456, 5.36, 5.098], [6.825, 6.033, 11.702], [3.315, 7.041, 8.399], [2.262, 7.29, 9.764], [7.63, 0.256, 11.849], [8.207, 6.273, 7.245], [3.06, 4.377, 6.152], [7.349, 2.369, 6.841], [7.807, 0.707, 15.03], [9.799, 5.268, 22.851], [6.302, 8.075, 22.906], [4.682, 10.317, 18.804], [1.052, 9.226, 22.475], [9.801, 0.018, 22.852], [8.049, 3.975, 22.48], [2.786, 3.904, 19.009], [1.051, 7.756, 21.084], [1.049, 5.232, 20.893], [2.799, 5.268, 22.846], [8.621, 6.694, 14.159], [1.073, 5.769, 17.179], [2.801, 1.392, 21.376], [7.778, 3.735, 17.205], [8.052, 9.225, 22.479], [6.297, 2.825, 22.907], [6.3, 1.389, 21.382], [1.05, 3.976, 22.474], [8.048, 2.504, 21.093], [3.014, 6.507, 19.157], [2.801, 6.642, 21.376], [7.973, 5.22, 18.717], [4.559, 10.481, 20.894], [6.28, 10.044, 15.319], [2.801, 8.078, 22.902], [4.556, 5.232, 20.895], [4.551, 3.976, 22.477], [2.332, 0.584, 16.32], [3.942, 8.964, 17.41], [0.487, 10.139, 16.374], [8.051, 7.755, 21.09], [7.986, 1.149, 10.566], [9.895, 6.356, 19.298], [8.05, 5.229, 20.896], [2.631, 7.419, 17.46], [8.041, 10.374, 18.715], [2.858, 2.328, 17.487], [4.553, 7.756, 21.088], [9.798, 1.39, 21.379], [0.933, 2.767, 17.815], [9.733, 1.159, 15.797], [1.05, 8.496, 17.489], [6.39, 9.187, 18.532], [8.05, 10.48, 20.897], [9.448, 2.507, 17.42], [6.3, 5.266, 22.853], [6.264, 1.173, 19.261], [10.098, 3.929, 15.844], [10.339, 7.67, 12.377], [1.049, 10.481, 20.892], [6.212, 2.57, 17.696], [9.804, 8.077, 22.902], [4.253, 10.276, 15.554], [4.554, 9.226, 22.477], [1.048, 2.505, 21.085], [0.874, 4.658, 18.924], [6.083, 6.38, 19.012], [4.773, 1.058, 17.137], [3.099, 1.145, 19.145], [6.302, 6.639, 21.38], [4.551, 2.506, 21.087], [9.8, 6.641, 21.378], [6.301, 0.016, 22.855], [2.802, 0.018, 22.845], [7.654, 1.169, 17.095], [2.798, 2.828, 22.9], [9.55, 3.897, 18.972], [4.559, 4.936, 18.881], [9.195, 9.394, 17.464], [9.801, 2.827, 22.904], [0.371, 9.237, 14.77], [4.712, 6.325, 13.474], [4.868, 6.573, 11.532], [0.81, 5.697, 14.142], [6.722, 6.537, 13.754], [4.27, 1.17, 14.167], [9.825, 7.514, 17.704], [4.559, 3.64, 17.246], [8.173, 6.591, 17.342], [9.902, 6.3, 13.191], [6.529, 7.608, 17.344], [8.699, 0.153, 13.088], [3.196, 8.749, 12.52], [1.012, 4.745, 15.631], [6.246, 3.852, 19.228], [3.388, 6.406, 15.934], [9.481, 1.26, 19.078], [2.243, 3.647, 15.68], [3.685, 8.576, 14.505], [0.003, 9.567, 12.953]]}, "structure_after_r2SCAN": {"cell_angstrom": [10.5, 10.5, 28.0], "elements": "Si Si Si O O O O O Si O O O O O O O O O Si O Si O O O Si O O O O O Si O Si O O Si Si O Si Si Si O O O Si O O O Si O O Si O Si Si O O O O O O O O Si O O O Si Si O Si Si Hf O O Hf Hf O Hf O O O O O O Hf O Hf O Hf Hf O O Hf Hf O O O O Hf O O Hf O O O O Hf Hf Hf O Hf O O O O O Hf O O O O O Hf O Hf Hf O Hf O O O Hf O Hf O O O O O Hf O O O O Mg O Mg O Mg O O V Mg O Mg V O O O O O Mg", "tags": "1010001100100101101101001010101101011000111101100110110100011001010110001221222122211212222212121222111211211122111121211121212211112222212111211111111111111111111", "positions_angstrom": [[5.881, 9.058, 10.653], [5.356, 6.507, 5.712], [7.776, 2.502, 9.702], [4.18, 5.397, 5.551], [1.628, 4.806, 5.48], [1.114, 8.47, 7.646], [4.772, 2.214, 10.21], [4.877, 3.24, 12.561], [8.049, 5.33, 5.924], [6.78, 2.412, 8.377], [9.255, 5.061, 12.036], [6.089, 2.103, 5.86], [2.906, 4.525, 7.776], [2.98, 0.354, 9.843], [0.042, 10.028, 5.848], [7.308, 3.585, 10.802], [5.595, 7.784, 9.63], [6.75, 5.894, 5.119], [2.316, 4.54, 9.273], [5.535, 10.307, 9.694], [1.043, 8.726, 6.054], [7.413, 9.271, 11.151], [2.514, 9.02, 5.495], [9.442, 9.755, 8.18], [0.235, 2.148, 9.188], [4.476, 9.098, 7.398], [3.097, 7.331, 11.096], [7.927, 3.803, 6.433], [1.799, 10.165, 12.187], [8.487, 1.21, 6.629], [7.967, 5.07, 11.019], [0.501, 1.087, 10.404], [0.017, 8.71, 8.804], [2.587, 2.186, 11.668], [3.513, 2.834, 5.839], [1.976, 0.796, 11.068], [5.486, 1.95, 13.372], [0.571, 7.324, 5.394], [4.574, 1.642, 6.212], [4.758, 7.742, 8.232], [4.427, 0.909, 9.34], [9.276, 2.806, 9.161], [5.041, 8.731, 11.946], [6.306, 0.914, 12.396], [0.358, 5.767, 5.833], [1.354, 3.269, 9.366], [1.185, 8.569, 9.956], [5.62, 6.753, 7.295], [9.351, 6.058, 8.359], [1.476, 5.867, 9.662], [8.621, 5.265, 9.544], [4.083, 9.208, 5.818], [3.478, 4.419, 10.475], [3.904, 3.047, 11.276], [9.804, 0.37, 7.052], [9.585, 7.461, 9.092], [4.896, 7.964, 5.093], [0.142, 5.61, 7.454], [4.504, 1.344, 7.816], [6.625, 2.292, 14.504], [5.87, 7.228, 15.401], [0.369, 1.413, 7.756], [4.37, 0.25, 5.394], [4.391, 7.073, 14.763], [9.456, 5.36, 5.098], [6.833, 6.018, 11.671], [3.315, 7.041, 8.399], [2.255, 7.297, 9.752], [7.651, 0.26, 11.774], [8.207, 6.273, 7.245], [3.06, 4.377, 6.152], [7.349, 2.369, 6.841], [7.765, 0.681, 14.918], [9.749, 5.366, 22.622], [6.252, 8.173, 22.677], [4.644, 10.419, 18.605], [1.002, 9.324, 22.246], [9.751, 0.116, 22.623], [8.0, 4.073, 22.251], [2.75, 3.998, 18.78], [1.001, 7.854, 20.856], [0.999, 5.33, 20.664], [2.749, 5.366, 22.618], [8.638, 6.707, 14.086], [1.028, 5.85, 16.944], [2.751, 1.49, 21.148], [7.747, 3.82, 16.97], [8.003, 9.323, 22.251], [6.248, 2.923, 22.678], [6.25, 1.487, 21.153], [1.0, 4.074, 22.246], [7.998, 2.602, 20.864], [2.937, 6.602, 18.954], [2.751, 6.74, 21.148], [7.932, 5.29, 18.497], [4.509, 10.579, 20.665], [6.232, 10.029, 15.21], [2.752, 8.176, 22.673], [4.506, 5.33, 20.666], [4.501, 4.074, 22.248], [2.294, 0.639, 16.127], [3.888, 9.036, 17.252], [0.458, 10.202, 16.21], [8.001, 7.853, 20.862], [8.036, 1.121, 10.481], [9.856, 6.442, 19.066], [8.0, 5.327, 20.668], [2.553, 7.511, 17.28], [7.991, 10.476, 18.511], [2.822, 2.416, 17.268], [4.503, 7.854, 20.86], [9.748, 1.488, 21.15], [0.898, 2.881, 17.569], [9.703, 1.198, 15.604], [0.981, 8.603, 17.384], [6.346, 9.282, 18.379], [8.0, 10.578, 20.668], [9.417, 2.597, 17.192], [6.25, 5.364, 22.625], [6.221, 1.282, 19.034], [10.064, 3.984, 15.569], [10.269, 7.702, 12.243], [0.999, 10.579, 20.664], [6.166, 2.67, 17.446], [9.754, 8.176, 22.674], [4.196, 10.295, 15.404], [4.504, 9.324, 22.248], [0.998, 2.603, 20.857], [0.833, 4.755, 18.708], [6.04, 6.48, 18.817], [4.734, 1.129, 16.917], [3.054, 1.24, 18.92], [6.252, 6.738, 21.152], [4.501, 2.604, 20.858], [9.75, 6.739, 21.15], [6.251, 0.114, 22.627], [2.752, 0.116, 22.616], [7.618, 1.252, 16.904], [2.749, 2.926, 22.672], [9.514, 3.98, 18.743], [4.51, 5.042, 18.638], [9.077, 9.465, 17.205], [9.751, 2.926, 22.675], [0.402, 9.202, 14.661], [4.703, 6.28, 13.402], [4.877, 6.576, 11.495], [0.872, 5.783, 13.972], [6.732, 6.445, 13.736], [4.235, 1.133, 13.964], [9.757, 7.6, 17.476], [4.513, 3.723, 17.01], [8.118, 6.663, 17.134], [9.904, 6.334, 13.092], [6.504, 7.721, 17.192], [8.716, 0.144, 13.003], [3.168, 8.755, 12.468], [1.002, 4.782, 15.434], [6.189, 3.954, 18.973], [3.43, 6.395, 15.883], [9.462, 1.338, 18.843], [2.24, 3.688, 15.446], [3.646, 8.542, 14.422], [-0.006, 9.579, 12.863]]}, "run_times": ["melt and quench of 2 cells with the learned potential PET-MAD, 64 runs (163 atoms): 3,228 to 6,364 s each on 4 vCPUs (AMD EPYC, Intel Xeon).", "r²SCAN relaxation, 128 runs (163 atoms): 107 to 753 s each on 16 vCPUs (AMD EPYC, Intel Xeon).", "HSE06 single point, 4 runs (163 atoms): 547 to 902 s each on 16 vCPUs (AMD EPYC, Intel Xeon)."]}